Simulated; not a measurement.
{"formula": "Ba7Br2Cl12", "space_group": "P-6", "property": "phonon spectrum", "method": {"name": "harmonic phonons by finite displacements in r²SCAN+rVV10", "program": "The DFT code for the forces and phonopy 4.13 for the interpolation, with our own scripts for the force constants and sums", "known_error": "In our tests of r²SCAN on insulators without moments, the highest optical frequency at Γ, without any longitudinal shift, was typically 1.3% from the measured one (91 crystals) and the entropy at 298 K 1.2% (62), with nine in ten within about 6 and 4%, but one soft polar mode was 30% too low."}, "notes": ["The force constants are from frozen waves at 4 distinct wavevectors, on a superlattice that is at least 9 Å across.", "The LO–TO splitting is from Born charges and ε∞ found by perturbation theory with r²SCAN.", "The optical frequencies at Γ are without the shift of the longitudinal modes.", "On a superlattice under 10 Å across the displacements may be off by 5% or more, since it has few of the long waves on which they rest.", "The sums over the modes are given whether or not the crystal survives to each temperature, and leave out anharmonicity and thermal expansion.", "An instability between the calculated wavevectors could be missed, as could a weak one to a uniform strain.", "The Debye temperature is that of a Debye spectrum with the same mean frequency, and can lie far from the usual one, which rests on the sound waves.", "The dispersion's lines are in the reciprocal axes of the conventional cell, and run from Γ up to the wave that doubles the primitive cell. A point with * is interpolated, which is least sure for the lowest branches, and can make a real mode imaginary. At ζ = 0 the longitudinal modes have their shift for that direction. On a superlattice under 10 Å across, a low mode with * can be off by half or more, as one was in our test of HfVGe.", "The remaining notes are on the crystal's structure and ground state.", "The gap of a halide in r²SCAN+rVV10 is typically 25 to 35% too narrow, by our tests."], "structure": {"cell": {"a": 12.467, "c": 4.704}, "sites": [["Ba", "1a", 0, 0, 0], ["Ba", "3j", 0.4161, 0.1241, 0], ["Ba", "3k", 0.1272, 0.7118, 0.5], ["Br", "1c", "1/3", "2/3", 0], ["Br", "1f", "2/3", "1/3", 0.5], ["Cl", "3j", 0.1165, 0.2785, 0], ["Cl", "3j", 0.4335, 0.3753, 0], ["Cl", "3k", 0.0487, 0.437, 0.5], ["Cl", "3k", 0.2217, 0.127, 0.5]], "relaxed_in": "r²SCAN+rVV10", "starting_structure": "a calculated one from the Alexandria database"}, "values": {"has_imaginary_modes": false, "highest_frequency_cm-1": 233, "optical_frequencies_at_gamma_cm-1": [39, 40, 40, 42, 46, 47, 47, 52, 52, 54, 55, 55, 57, 61, 62, 62, 69, 69, 93, 93, 96, 99, 102, 102, 116, 116, 116, 117, 119, 119, 133, 136, 136, 139, 139, 142, 153, 153, 155, 162, 162, 165, 169, 169, 169, 173, 185, 185, 191, 191, 193, 194, 197, 197, 209, 209, 210, 216, 216, 218], "highest_longitudinal_frequency_at_gamma_cm-1": 233, "frequencies_at_zone_boundary_cm-1": {"M": [24, 25, 29, 29, 38, 40, 40, 43, 45, 45, 52, 53, 54, 55, 57, 57, 58, 62, 67, 74, 77, 80, 91, 94, 99, 103, 112, 113, 116, 116, 116, 118, 126, 135, 135, 137, 140, 142, 147, 150, 153, 155, 164, 166, 168, 169, 170, 173, 177, 183, 191, 191, 192, 192, 194, 200, 201, 207, 210, 213, 216, 221, 232], "L": [37, 42, 45, 47, 49, 51, 54, 54, 55, 56, 60, 60, 62, 64, 65, 69, 74, 74, 78, 79, 83, 86, 90, 98, 101, 104, 105, 107, 108, 110, 115, 123, 123, 125, 126, 130, 135, 139, 141, 143, 146, 151, 157, 161, 162, 163, 164, 168, 175, 177, 184, 185, 188, 191, 197, 198, 203, 206, 209, 209, 211, 213, 213], "A": [40, 44, 46, 46, 52, 52, 52, 52, 55, 55, 60, 60, 63, 63, 63, 68, 71, 74, 74, 81, 84, 93, 94, 94, 101, 104, 104, 106, 106, 106, 112, 124, 124, 124, 124, 134, 139, 139, 142, 142, 145, 153, 159, 162, 162, 163, 164, 164, 178, 178, 183, 184, 187, 187, 198, 198, 204, 207, 209, 210, 210, 212, 212]}, "dispersion_cm-1": {"(ζ, 0, 0)": {"ζ = 0": [0, 0, 0, 39, 40, 40, 42, 46, 47, 51, 53, 53, 54, 55, 57, 57, 61, 62, 62, 69, 72, 93, 96, 98, 99, 102, 105, 116, 116, 116, 117, 119, 120, 133, 136, 136, 139, 142, 147, 153, 154, 155, 162, 165, 169, 169, 169, 173, 176, 185, 191, 191, 193, 194, 194, 197, 204, 209, 210, 213, 216, 218, 233], "ζ = 1/4*": [13, 14, 28, 35, 39, 40, 41, 42, 45, 45, 50, 53, 54, 54, 57, 57, 61, 64, 66, 72, 75, 86, 93, 94, 101, 102, 108, 115, 116, 116, 116, 119, 124, 134, 135, 136, 140, 142, 147, 151, 153, 155, 164, 165, 169, 169, 170, 173, 177, 184, 191, 191, 193, 193, 194, 199, 202, 207, 211, 214, 215, 220, 233], "ζ = 1/2": [24, 25, 29, 29, 38, 40, 40, 43, 45, 45, 52, 53, 54, 55, 57, 57, 58, 62, 67, 74, 77, 80, 91, 94, 99, 103, 112, 113, 116, 116, 116, 118, 126, 135, 135, 137, 140, 142, 147, 150, 153, 155, 164, 166, 168, 169, 170, 173, 177, 183, 191, 191, 192, 192, 194, 200, 201, 207, 210, 213, 216, 221, 232]}, "(ζ, ζ, 0)": {"ζ = 0": [0, 0, 0, 39, 40, 40, 42, 46, 47, 51, 53, 53, 54, 55, 57, 57, 61, 62, 62, 69, 72, 93, 96, 98, 99, 102, 105, 116, 116, 116, 117, 119, 120, 133, 136, 136, 139, 142, 147, 153, 154, 155, 162, 165, 169, 169, 169, 173, 176, 185, 191, 191, 193, 194, 194, 197, 204, 209, 210, 213, 216, 218, 233], "ζ = 1/3*": [27, 28, 28, 28, 32, 34, 42, 42, 44, 53, 53, 54, 54, 56, 56, 58, 61, 63, 63, 72, 74, 79, 92, 93, 100, 103, 114, 114, 116, 116, 117, 117, 125, 134, 135, 138, 141, 142, 146, 150, 153, 155, 165, 166, 168, 168, 170, 175, 176, 183, 191, 191, 192, 193, 194, 200, 203, 207, 210, 211, 217, 222, 231], "ζ = 1/2": [24, 25, 29, 29, 38, 40, 40, 43, 45, 45, 52, 53, 54, 55, 57, 57, 58, 62, 67, 74, 77, 80, 91, 94, 99, 103, 112, 113, 116, 116, 116, 118, 126, 135, 135, 137, 140, 142, 147, 150, 153, 155, 164, 166, 168, 169, 170, 173, 177, 183, 191, 191, 192, 192, 194, 200, 201, 207, 210, 213, 216, 221, 232]}, "(0, 0, ζ)": {"ζ = 0": [0, 0, 0, 40, 40, 40, 42, 47, 47, 53, 53, 53, 54, 55, 55, 60, 61, 62, 62, 69, 69, 93, 93, 96, 99, 102, 102, 116, 116, 117, 119, 119, 132, 133, 136, 136, 139, 139, 153, 153, 155, 155, 162, 162, 169, 169, 169, 173, 185, 185, 190, 191, 191, 194, 197, 197, 205, 209, 209, 210, 216, 216, 218], "ζ = 1/4*": [31, 31, 41, 41, 41, 43, 48, 48, 56, 58, 58, 59, 61, 61, 67, 68, 68, 70, 73, 73, 83, 89, 93, 93, 95, 100, 100, 111, 111, 114, 120, 120, 120, 131, 131, 132, 141, 141, 142, 147, 147, 156, 162, 164, 164, 167, 167, 175, 177, 177, 181, 191, 191, 197, 201, 201, 204, 207, 207, 208, 210, 214, 214], "ζ = 1/2": [40, 44, 46, 46, 52, 52, 52, 52, 55, 55, 60, 60, 63, 63, 63, 68, 71, 74, 74, 81, 84, 93, 94, 94, 101, 104, 104, 106, 106, 106, 112, 124, 124, 124, 124, 134, 139, 139, 142, 142, 145, 153, 159, 162, 162, 163, 164, 164, 178, 178, 183, 184, 187, 187, 198, 198, 204, 207, 209, 210, 210, 212, 212]}}, "density_of_states": {"bin_width_cm-1": 20, "percent_of_modes": [0, 5, 16, 11, 8, 10, 8, 9, 11, 9, 12, 1]}, "mean_frequency_cm-1": 122, "mean_frequency_by_element_cm-1": {"Ba": 85, "Br": 57, "Cl": 154}, "debye_temperature_of_the_mean_frequency_K": 234, "widest_gap_cm-1": 0, "zero_point_energy_meV_per_atom": 22.7, "vibrational_free_energy_meV_per_atom": {"50 K": 21, "100 K": 15, "200 K": -12, "298 K": -50, "600 K": -212, "1000 K": -486}, "vibrational_entropy_J_per_K_mol_atoms": {"50 K": 7.2, "100 K": 17.8, "200 K": 32.7, "298 K": 42.1, "600 K": 59.2, "1000 K": 71.9}, "isochoric_heat_capacity_J_per_K_mol_atoms": {"50 K": 11.2, "100 K": 19.0, "200 K": 23.1, "298 K": 24.1, "600 K": 24.7, "1000 K": 24.9}, "isochoric_specific_heat_at_298_K_J_per_g_K": 0.327, "mean_on_site_force_constant_N_per_m": {"Ba": 74, "Br": 17, "Cl": 54}, "rms_displacement_along_one_axis_at_298_K_Å": {"Ba": 0.126, "Br": 0.19, "Cl": 0.132}, "rms_displacement_along_one_axis_at_0_K_Å": {"Ba": 0.043, "Br": 0.064, "Cl": 0.06}, "rms_displacement_by_axis_at_298_K_Å": {"Ba": {"c": 0.129, "perpendicular to c": 0.125}, "Br": {"c": 0.208, "perpendicular to c": 0.18}, "Cl": {"c": 0.133, "perpendicular to c": 0.131}}}, "ground_state": {"method": "r²SCAN+rVV10", "program": "dft", "energy_above_hull_meV_per_atom": 28, "magnetic_order": "none"}, "notes_on_the_results": {"notes": ["The zone's boundary is listed only where a wave doubles the cell. The softest mode there has 67% of its kinetic energy on Ba, 23% on Cl and 10% on Br, and moves the atoms mostly along c.", "The spectrum has no gap wider than 6 cm⁻¹."]}, "run_times": {"this_property": ["r²SCAN+rVV10 single point (21 atoms, 24 k-points): 47 s on 4 vCPUs (Intel Xeon).", "r²SCAN+rVV10 single point, 115 runs: from 9 s (21 atoms, 24 k-points) to 54 s (42 atoms, 12 k-points) on 16 vCPUs (Intel Xeon), summing to 49 min.", "r²SCAN DFPT permittivity and Born charges with their ground state (21 atoms, 20 k-points, further k-points of its own for the field's response): 23 s on 16 vCPUs (Intel Xeon).", "phonopy, phonon spectrum and thermal properties from given force constants (21 atoms): 8 s on 4 vCPUs (Intel Xeon).", "phonopy, phonon density of states from given force constants (21 atoms): 3 s on 4 vCPUs (Intel Xeon).", "phonopy, phonon dispersion from given force constants (21 atoms): 2 s on 4 vCPUs (Intel Xeon).", "Together these used 13 vCPU-hours."]}}